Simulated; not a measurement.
{"formula": "YFe4Ga8", "space_group": "I4/mmm", "property": "electric field gradients and quadrupole couplings", "method": {"name": "r²SCAN", "program": "dft", "known_error": "In our tests on 74 crystals, none a known magnet or with a U, 83 quadrupole couplings lay typically 10% from the measured ones, but small ones can be far off, and in four salts with nearly degenerate d orbitals Fe's Mössbauer splittings were mostly 1.6 to 3 times too large."}, "notes": ["The gradients are for atoms at rest. Vzz is the tensor's principal value of largest size. A coupling is the size of eQVzz/h, for the isotope's tabulated quadrupole moment Q (Stone, IAEA, INDC(NDS)-0833, 2021). A site's number counts its element's sites in the structure's order.", "The remaining notes are on the crystal's structure and ground state.", "r²SCAN puts the magnetic metals Cr, Fe and Co too low in energy beside many of their compounds, so one that has been made can seem unstable, most of all where that element is among its competing phases.", "r²SCAN can give a metal moments that are too large, or that the real one lacks, and can choose the wrong order."], "caution": "Some of these results are doubtful; see the notes after them.", "values": {"sites": {"Y": {"Vzz_1e21_V_per_m2": 5.3, "asymmetry": 0.12}, "Fe": {"Vzz_1e21_V_per_m2": 2.38, "asymmetry": 0.78}, "Ga1": {"Vzz_1e21_V_per_m2": 7.35, "asymmetry": 0.37, "isotope": "69Ga", "quadrupole_coupling_size_MHz": 30.4, "highest_NQR_line_MHz": 15.5}, "Ga2": {"Vzz_1e21_V_per_m2": 10.3, "asymmetry": 0.49, "Vzz_axis": "at right angles to c", "isotope": "69Ga", "quadrupole_coupling_size_MHz": 42.4, "highest_NQR_line_MHz": 22.0}}}, "structure": {"cell": {"a": 8.715, "c": 5.065}, "sites": [["Y", "2a", 0, 0, 0], ["Fe", "8f", 0.25, 0.25, 0.25], ["Ga", "8i", 0.3411, 0, 0], ["Ga", "8j", 0.2733, 0.5, 0]], "relaxed_in": "r²SCAN", "starting_structure": "a calculated one from the Alexandria database"}, "ground_state": {"method": "r²SCAN", "program": "dft", "energy_above_hull_meV_per_atom": 21, "magnetic_order": "antiferromagnetic", "kind_of_order_is_decided_in_this_method": false}, "notes_on_the_results": {"notes": ["By Löwdin's projections, Ga1's p orbital along the axis of Vzz holds 0.63 electrons, and the two across it 0.82 each on average; Ga2's p orbital along the axis of Vzz holds 0.64 electrons, and the two across it 0.85 each on average. These counts move charge from anions to cations, so they compare only between sites with like neighbours, and to about 0.03 electron. In our tests such counts followed large changes of a gradient, but not always those of about 10%.", "At Y and Fe, a coarser mesh of k-points may change the gradient by up to a quarter, or by 0.04 × 10²¹ V/m² where it is small.", "The gradients are those of the magnetic state, whose order, uneven filling of the orbitals or slight distortion can give a site a gradient or an asymmetry that the structure's symmetry forbids. Where it makes a site's atoms differ, the largest is given. Vzz runs from −7.27 to +7.35 at Ga1 and from +8.1 to +10.3 at Ga2. An NQR line leaves out the hyperfine field of that order, which would split it.", "The remaining notes are on the crystal's structure and ground state.", "The magnetic order is undecided, since the lowest states are too close to rank with confidence.", "In its magnetic order, a distortion strains the crystal by up to 0.6% and shifts atoms by up to 0.04 Å, which is averaged out in the structure that is given."]}, "run_times": {"this_property": ["r²SCAN single point with electric field gradients, 2 runs (26 atoms, spin-polarised): 37 s (128 k-points) and 56 s (250 k-points) on 16 vCPUs (AMD EPYC).", "r²SCAN single point (26 atoms, 250 k-points, spin-polarised): 69 s on 16 vCPUs (AMD EPYC).", "Together these used 43 vCPU-minutes."]}}